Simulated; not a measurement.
{"series": "dissociative adsorption, as the crystal changes (reaction: SiH₂Cl₂(g) → SiHCl₂* + H*; face: (001)-2×1; cover of the other sites: none; site: the two atoms of one dimer; strain: strained by +1.5% in its plane)", "what_changes": "the crystal", "about": "These values are gathered from the members' own records, and the series may have further members that aren't given here. A pair of members is compared in the methods that have both. The methods disagree on it if two put it in opposite orders, each by more than any stated margin, and it's otherwise too close to tell if one is within that margin. Signs are counted likewise. A percentage is null where the mean size is within the margin. Agreement between methods doesn't show that they're right.", "quantities": [{"quantity": "the saddle's energy from the gas, in eV", "methods_and_checks": ["Plane-wave PAW DFT on slabs in the DFT code, with no zero-point terms. A learned potential proposed the structures, r²SCAN+rVV10 converged them, and any other method is a single point on those. This sort of step missed our check against measurements. Against 3 measured activation energies of hydrides' and HCl's sticking on Si(001) and Ge(001), with zero-point terms added and the lowest of our mechanisms for each, r²SCAN+rVV10 was off by 0.33 eV on average (98% of their mean size), and too low in each. On the same structures the error was 0.26 eV (77%) in HSE06-D3(BJ), 0.21 eV (62%) in rev-vdW-DF2, 0.19 eV (57%) in RPBE. An apparent activation energy of sticking is only a rough measure of the saddle's energy from the gas. RPBE has no dispersion term, so can put a state that dispersion binds, as it does a large adsorbed molecule, far too high. The methods' agreement is therefore also counted without it."], "members": [{"member": "Ge, at the two atoms of one dimer (bare Ge and bare Ge)", "note": "Its own record lists a doubt.", "r²SCAN+rVV10": 0.01, "HSE06-D3(BJ)": -0.04, "rev-vdW-DF2": 0.17, "RPBE": 0.68}, {"member": "Si, at the two atoms of one dimer (bare Si and bare Si)", "note": "Its own record lists a doubt.", "r²SCAN+rVV10": -0.27, "HSE06-D3(BJ)": -0.4, "rev-vdW-DF2": -0.19, "RPBE": 0.31}], "agreement": {"margin": 0.03, "all methods but RPBE": {"on_each_member's_sign": {"agree": 1, "disagree": 1}, "on_each_pair's_order": {"agree": 1, "disagree": 0}}, "all methods": {"on_each_member's_sign": {"agree": 0, "disagree": 2}, "on_each_pair's_order": {"agree": 1, "disagree": 0}}, "HSE06-D3(BJ) against r²SCAN+rVV10": {"on_each_member's_sign": {"agree": 1, "disagree": 0, "too_close_to_tell": 1}, "on_each_pair's_order": {"agree": 1, "disagree": 0}, "mean_difference": -0.09, "mean_absolute_difference_as_percent_of_the_mean_size": 64.3, "mean_absolute_difference_in_changes_between_members_as_percent_of_their_mean_size": 28.6}, "rev-vdW-DF2 against r²SCAN+rVV10": {"on_each_member's_sign": {"agree": 1, "disagree": 0, "too_close_to_tell": 1}, "on_each_pair's_order": {"agree": 1, "disagree": 0}, "mean_difference": 0.12, "mean_absolute_difference_as_percent_of_the_mean_size": 85.7, "mean_absolute_difference_in_changes_between_members_as_percent_of_their_mean_size": 28.6}, "RPBE against r²SCAN+rVV10": {"on_each_member's_sign": {"agree": 0, "disagree": 1, "too_close_to_tell": 1}, "on_each_pair's_order": {"agree": 1, "disagree": 0}, "mean_difference": 0.625, "mean_absolute_difference_as_percent_of_the_mean_size": 446.4, "mean_absolute_difference_in_changes_between_members_as_percent_of_their_mean_size": 32.1}}}, {"quantity": "the adsorption energy, in eV", "methods_and_checks": ["Plane-wave PAW DFT on slabs in the DFT code, with no zero-point terms. A learned potential proposed the structures, r²SCAN+rVV10 converged them, and any other method is a single point on those. This sort of step missed our check against measurements. Against 3 measured activation energies of hydrides' and HCl's sticking on Si(001) and Ge(001), with zero-point terms added and the lowest of our mechanisms for each, r²SCAN+rVV10 was off by 0.33 eV on average (98% of their mean size), and too low in each. On the same structures the error was 0.26 eV (77%) in HSE06-D3(BJ), 0.21 eV (62%) in rev-vdW-DF2, 0.19 eV (57%) in RPBE. An apparent activation energy of sticking is only a rough measure of the saddle's energy from the gas. RPBE has no dispersion term, so can put a state that dispersion binds, as it does a large adsorbed molecule, far too high. The methods' agreement is therefore also counted without it."], "members": [{"member": "Ge, at the two atoms of one dimer (bare Ge and bare Ge)", "note": "Its own record lists a doubt.", "r²SCAN+rVV10": -0.55, "HSE06-D3(BJ)": -0.72, "rev-vdW-DF2": -0.46, "RPBE": 0.35}, {"member": "Si, at the two atoms of one dimer (bare Si and bare Si)", "note": "Its own record lists a doubt.", "r²SCAN+rVV10": -0.51, "HSE06-D3(BJ)": -0.69, "rev-vdW-DF2": -0.5, "RPBE": 0.25}], "agreement": {"margin": 0.03, "all methods but RPBE": {"on_each_member's_sign": {"agree": 2, "disagree": 0}, "on_each_pair's_order": {"agree": 0, "disagree": 1}}, "all methods": {"on_each_member's_sign": {"agree": 0, "disagree": 2}, "on_each_pair's_order": {"agree": 0, "disagree": 1}}, "HSE06-D3(BJ) against r²SCAN+rVV10": {"on_each_member's_sign": {"agree": 2, "disagree": 0}, "on_each_pair's_order": {"agree": 0, "disagree": 0, "too_close_to_tell": 1}, "mean_difference": -0.175, "mean_absolute_difference_as_percent_of_the_mean_size": 33.0, "mean_absolute_difference_in_changes_between_members_as_percent_of_their_mean_size": 25.0}, "rev-vdW-DF2 against r²SCAN+rVV10": {"on_each_member's_sign": {"agree": 2, "disagree": 0}, "on_each_pair's_order": {"agree": 0, "disagree": 1}, "mean_difference": 0.05, "mean_absolute_difference_as_percent_of_the_mean_size": 9.4, "mean_absolute_difference_in_changes_between_members_as_percent_of_their_mean_size": 200.0}, "RPBE against r²SCAN+rVV10": {"on_each_member's_sign": {"agree": 0, "disagree": 2}, "on_each_pair's_order": {"agree": 0, "disagree": 1}, "mean_difference": 0.83, "mean_absolute_difference_as_percent_of_the_mean_size": 156.6, "mean_absolute_difference_in_changes_between_members_as_percent_of_their_mean_size": 350.0}}}, {"quantity": "the reaction energy, in eV", "methods_and_checks": ["Plane-wave PAW DFT on slabs in the DFT code, with no zero-point terms. A learned potential proposed the structures, r²SCAN+rVV10 converged them, and any other method is a single point on those. This sort of step missed our check against measurements. Against 3 measured activation energies of hydrides' and HCl's sticking on Si(001) and Ge(001), with zero-point terms added and the lowest of our mechanisms for each, r²SCAN+rVV10 was off by 0.33 eV on average (98% of their mean size), and too low in each. On the same structures the error was 0.26 eV (77%) in HSE06-D3(BJ), 0.21 eV (62%) in rev-vdW-DF2, 0.19 eV (57%) in RPBE. An apparent activation energy of sticking is only a rough measure of the saddle's energy from the gas. RPBE has no dispersion term, so can put a state that dispersion binds, as it does a large adsorbed molecule, far too high. The methods' agreement is therefore also counted without it."], "members": [{"member": "Ge, at the two atoms of one dimer (bare Ge and bare Ge)", "note": "Its own record lists a doubt. In RPBE another of its products lies lower.", "r²SCAN+rVV10": -1.77, "HSE06-D3(BJ)": -1.89, "rev-vdW-DF2": -1.4, "RPBE": -0.78}, {"member": "Si, at the two atoms of one dimer (bare Si and bare Si)", "note": "Its own record lists a doubt. In RPBE another of its products lies lower.", "r²SCAN+rVV10": -2.5, "HSE06-D3(BJ)": -2.62, "rev-vdW-DF2": -2.3, "RPBE": -1.66}], "agreement": {"margin": 0.03, "all methods but RPBE": {"on_each_member's_sign": {"agree": 2, "disagree": 0}, "on_each_pair's_order": {"agree": 1, "disagree": 0}}, "all methods": {"on_each_member's_sign": {"agree": 2, "disagree": 0}, "on_each_pair's_order": {"agree": 1, "disagree": 0}}, "HSE06-D3(BJ) against r²SCAN+rVV10": {"on_each_member's_sign": {"agree": 2, "disagree": 0}, "on_each_pair's_order": {"agree": 1, "disagree": 0}, "mean_difference": -0.12, "mean_absolute_difference_as_percent_of_the_mean_size": 5.6, "mean_absolute_difference_in_changes_between_members_as_percent_of_their_mean_size": 0.0}, "rev-vdW-DF2 against r²SCAN+rVV10": {"on_each_member's_sign": {"agree": 2, "disagree": 0}, "on_each_pair's_order": {"agree": 1, "disagree": 0}, "mean_difference": 0.285, "mean_absolute_difference_as_percent_of_the_mean_size": 13.3, "mean_absolute_difference_in_changes_between_members_as_percent_of_their_mean_size": 23.3}, "RPBE against r²SCAN+rVV10": {"on_each_member's_sign": {"agree": 2, "disagree": 0}, "on_each_pair's_order": {"agree": 1, "disagree": 0}, "mean_difference": 0.915, "mean_absolute_difference_as_percent_of_the_mean_size": 42.9, "mean_absolute_difference_in_changes_between_members_as_percent_of_their_mean_size": 20.5}}}]}